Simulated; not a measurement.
{"formula": "MnS2O6F2", "space_group": "P-3", "property": "magnetic ordering temperature, exchange couplings and magnons", "method": {"name": "r²SCAN+U+rVV10 (U = 1.7 eV on Mn) fit to collinear orders' energies, with a classical Monte Carlo", "program": "The DFT code and UppASD 6.0.2", "known_error": "On oxides and fluorides with a U it was mostly too low, and came within a quarter of the measured ordering temperature for 7 of 9 in our first test but only 1 of 11 in a second, where it gave 0.1 to 2 times the measured one, and it was far too high for a ferromagnetic iodide."}, "notes": ["These values belong to the calculated collinear order, which may well not be the real one, and another order would have others.", "The couplings are from the energies of collinear orders, with the relaxed crystal held. 6 runs were made, in cells of up to 22 atoms. The k-meshes have 32 to 45 points.", "They are fitted to E = −Σ J e·e over pairs of unit vectors, so a positive J favours parallel spins. There are 3 couplings, out to 8.4 Å, which take in those of longer bonds. They have as many terms as there are energies, so nothing tests the fit.", "The model leaves out anisotropy, which can hold a collinear order against a small gain.", "The Curie–Weiss temperature is much rougher than an ordering temperature, and can have the wrong sign where couplings compete.", "A coupling's neighbours are the number of such pairs that an atom of its first site has, on average.", "With the same couplings, quantum spins S would have mean-field and Curie–Weiss temperatures (S + 1)/S times as large as these classical ones.", "With a U the couplings and magnons may still be too strong. Classical spins order too low, which can hide that in the temperature.", "The remaining notes are on the crystal's structure and ground state.", "In our tests on oxides of divalent Mn or Ni, the gap in r²SCAN with a U was mostly too narrow, by up to 1.8 eV.", "r²SCAN+U+rVV10 can choose the wrong magnetic order, or give one to a crystal that really has none."], "caution": "Some of these results are doubtful; see the notes after them.", "structure": {"cell": {"a": 5.104, "c": 6.683}, "sites": [["Mn", "1a", 0, 0, 0], ["S", "2d", "1/3", "2/3", 0.2391], ["O", "6g", 0.0769, 0.3755, 0.188], ["F", "2d", "1/3", "2/3", 0.4723]], "relaxed_in": "r²SCAN+U+rVV10 (U = 1.7 eV on Mn)", "starting_structure": "a guess, made by putting other elements into another crystal's structure, and relaxing or resizing it with learned potentials"}, "values": {"neel_temperature_K": null, "mean_field_temperature_K": null, "curie_weiss_temperature_K": -3.3, "model_keeps_the_order": false, "magnon_bandwidth_meV": null, "mean_spins_with_what_they_induce_μB": {"Mn": 5.0}, "chief_couplings": [{"pair": "Mn–Mn", "distance_Å": 5.1, "neighbours": 6, "spins": "67% opposed", "J_meV": -0.14}, {"pair": "Mn–Mn", "distance_Å": 6.68, "neighbours": 2, "spins": "opposed", "J_meV": 0.0}, {"pair": "Mn–Mn", "distance_Å": 8.41, "neighbours": 6, "spins": "33% opposed", "J_meV": 0.0}]}, "ground_state": {"method": "r²SCAN+U+rVV10", "program": "dft", "energy_above_hull_meV_per_atom": 0, "magnetic_order": "antiferromagnetic"}, "notes_on_the_results": {"notes": ["All of one atom's couplings add up to: Mn +0.29 meV. In such a sum each counts as positive where it favours this order. In the model, parallel spins lie 0.57 meV per spin above this order, with the structure held.", "Cooled in UppASD, the model ends in a spiral or canted state, 0.07 meV per spin below this order. That gain is 33.8% of the cooled state's energy. In that state the Mn–Mn pairs at 5.10 Å that are parallel in this order have a mean cosine of −0.50, and the Mn–Mn pairs at 5.10 Å that are opposed in this order have a mean cosine of −0.50.", "In a classical Monte Carlo (UppASD) the cooled state orders at 0.62 K, against 1.7 K in mean field. Since that state isn't the collinear order that was calculated, neither of its temperatures is given as a value. In one direction its order has next to no stiffness, since its layers or chains are hardly coupled or since couplings cancel, and a lone layer or chain of such spins never quite orders. So the Monte Carlo's figure is only an estimate: the temperature at which the order spreads across the finite sample that was simulated, or across one of its layers. Whether and where the real crystal orders would depend on its anisotropy and on quantum fluctuations, which are left out."]}, "run_times": {"this_property": ["r²SCAN+U+rVV10 single point, 6 runs (22 atoms, spin-polarised): from 6 s (36 k-points) to 11 s (45 k-points) on 16 vCPUs (AMD EPYC), summing to 50 s.", "UppASD, classical Heisenberg Monte Carlo temperature scan with the model's ground state (2 spins and 14 couplings per cell, supercells of some thousands of spins): 52 s on 16 vCPUs (Intel Xeon).", "Together these used 27 vCPU-minutes."]}}